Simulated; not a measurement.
{"formula": "Ag2Mg2TeO6", "space_group": "C2/m", "property": "Seebeck coefficient against doping and temperature", "of": {"carriers": "holes"}, "method": {"name": "Boltzmann equation at a constant relaxation time, on r²SCAN's bands with spin–orbit coupling", "program": "The DFT code and BoltzTraP2 26.3.1", "known_error": "In our only tests with gaps over 1 eV in r²SCAN, on three oxides and TiCoSb, whose gaps reach 2.2 eV, it fell short of all 14 measured coefficients, typically by a third."}, "notes": ["BoltzTraP2 interpolated the bands from 238 k-points that symmetry leaves distinct, and misses further points near the edges by about 1 meV.", "Each mass is that of one parabolic band with as many holes and the same conductivity or Seebeck coefficient.", "The values without an axis are for grains of all orientations side by side. In so low a symmetry the axes are the conductivity's principal ones, which are found anew at each doping and temperature.", "While one sign of carrier conducts, the coefficient depends on how the relaxation time changes with energy, and not on its length. The second set of values has scattering in proportion to the density of states, which in doped crystals missed measurements by more, nearly always falling short, and sometimes had the wrong sign.", "The highest power factor is sought among the dopings of 10¹⁷ to 10²¹ per cm³ that give the coefficient the carriers' own sign, and leave the Fermi level within 0.5 eV of the gap.", "Doping only moves the Fermi level in the static crystal's bands, which is crude at 10²¹ per cm³. Phonon drag and polarons are left out, and whether the crystal can be so doped or so heated isn't calculated.", "The remaining notes are on the crystal's structure and ground state.", "r²SCAN puts Cu's and Ag's filled d levels too high, so such a compound's gap is typically 0.8 to 1.5 eV too narrow, and can close."], "caution": "Some of these results are doubtful; see the notes after them.", "structure": {"cell": {"a": 5.293, "b": 9.196, "c": 6.321, "beta": 99.27}, "sites": [["Ag", "4g", 0, 0.1628, 0], ["Mg", "4h", 0, 0.3368, 0.5], ["Te", "2c", 0, 0, 0.5], ["O", "4i", 0.3354, 0, 0.6591], ["O", "8j", 0.1211, 0.1581, 0.3338]], "relaxed_in": "r²SCAN", "starting_structure": "a calculated one from the Alexandria database"}, "values": {"net_doping_per_cm3": [1e+18, 1e+19, 1e+20, 1e+21], "seebeck_coefficient_microvolt_per_K": {"300 K": [606, 408, 216, 67], "600 K": [690, 492, 296, 118], "900 K": [736, 538, 340, 152]}, "seebeck_coefficient_with_scattering_by_density_of_states_microvolt_per_K": {"300 K": [560, 362, 175, 39], "600 K": [645, 447, 252, 86], "900 K": [694, 497, 301, 121]}, "seebeck_coefficient_by_axis_microvolt_per_K": {"best conducting": {"300 K": [595, 397, 205, 54], "600 K": [672, 474, 278, 102], "900 K": [717, 519, 322, 137]}, "second": {"300 K": [615, 417, 225, 76], "600 K": [703, 505, 309, 129], "900 K": [749, 551, 354, 163]}, "third": {"300 K": [634, 436, 243, 85], "600 K": [724, 526, 328, 135], "900 K": [761, 563, 365, 163]}}, "conductivity_over_relaxation_time_1e18_per_ohm_m_s": {"300 K": [0.015, 0.15, 1.5, 13], "600 K": [0.014, 0.14, 1.4, 12], "900 K": [0.013, 0.13, 1.3, 12]}, "conductivity_over_relaxation_time_by_axis_1e18_per_ohm_m_s": {"best conducting": {"300 K": [0.025, 0.25, 2.5, 18], "600 K": [0.021, 0.21, 2.0, 16], "900 K": [0.018, 0.18, 1.7, 15]}, "second": {"300 K": [0.015, 0.15, 1.5, 16], "600 K": [0.015, 0.15, 1.5, 15], "900 K": [0.015, 0.15, 1.5, 15]}, "third": {"300 K": [0.0042, 0.042, 0.44, 5.4], "600 K": [0.005, 0.05, 0.51, 5.5], "900 K": [0.0053, 0.053, 0.53, 5.3]}}, "undoped_seebeck_coefficient_microvolt_per_K": {"900 K": -559}, "undoped_seebeck_coefficient_with_scattering_by_density_of_states_microvolt_per_K": {"900 K": -901}, "undoped_seebeck_coefficient_by_axis_microvolt_per_K": {"best conducting": {"900 K": -667}, "second": {"900 K": -448}, "third": {"900 K": -531}}, "undoped_conductivity_over_relaxation_time_1e18_per_ohm_m_s": {"900 K": 0.00032}, "undoped_conductivity_over_relaxation_time_by_axis_1e18_per_ohm_m_s": {"best conducting": {"900 K": 0.00039}, "second": {"900 K": 0.0003}, "third": {"900 K": 0.00027}}, "undoped_carriers_of_each_sign_per_cm3": {"900 K": 5200000000000000.0}, "fermi_level_below_the_valence_band_top_eV": {"300 K": [-0.12, -0.06, 0.01, 0.14], "600 K": [-0.29, -0.17, -0.05, 0.12], "900 K": [-0.49, -0.31, -0.12, 0.1]}, "conductivity_mass_in_electron_masses": {"300 K": [1.9, 1.9, 1.9, 2.1], "600 K": [2.1, 2.1, 2.1, 2.3], "900 K": [2.2, 2.2, 2.3, 2.4]}, "seebeck_mass_in_electron_masses": {"300 K": [2.4, 2.4, 2.4, 2.3], "600 K": [2.3, 2.3, 2.3, 2.2], "900 K": [2.2, 2.2, 2.2, 2.1]}, "highest_power_factor_over_relaxation_time_1e10_W_per_m_K2_s": {"300 K": 7.8, "600 K": 18, "900 K": 27}, "doping_at_that_power_factor_per_cm3": {"300 K": 3e+20, "600 K": 6e+20, "900 K": 8e+20}, "seebeck_coefficient_at_that_power_factor_microvolt_per_K": {"300 K": 146, "600 K": 155, "900 K": 167}, "gap_of_these_bands_eV": 1.61}, "ground_state": {"method": "r²SCAN", "program": "dft", "energy_above_hull_meV_per_atom": 17, "magnetic_order": "none"}, "notes_on_the_results": {"notes": ["The bands have a gap of 1.61 eV, against a gap of 1.62 eV without spin–orbit coupling.", "Within 0.3 eV of their top, the valence bands have maxima at the zone-boundary point k = (0, 0, 0.5) (one valley). Here k is in the reciprocal axes of the conventional cell. Valleys with a barrier of under 15 meV between them count as one.", "The undoped values hang on the gap, and the coefficient above all on the assumption that electrons and holes have the same relaxation time. At 900 K they hold only for a perfect crystal, since a real one's defects can outnumber so few carriers. At 900 K the coefficient can be tens of μV/K off, since the sums count no state over 18 kT from the Fermi level. At 300 and 600 K the gap is too wide for the sums to give them."]}, "run_times": {"this_property": ["r²SCAN+SOC single point with band energies, 3 runs (11 atoms, 75 k-points): from 10 s (bands at 48 k-points) to 20 s (bands at 153 k-points) on 16 vCPUs (AMD EPYC), summing to 47 s.", "BoltzTraP2, band interpolation and Boltzmann transport (11 atoms, 3 bands, 238 irreducible k-points): 4 s on 4 vCPUs (Intel Xeon).", "BoltzTraP2, band interpolation and search for valleys (11 atoms, 3 bands, 238 irreducible k-points): 3 s on 4 vCPUs (Intel Xeon).", "Together these used 13 vCPU-minutes."]}}